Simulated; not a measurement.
{"reaction": "[Hf(OH)₂(H₂O)₆]²⁺ + NO₃⁻ + H⁺ ⇌ [Hf(NO₃)(OH)(H₂O)₅]²⁺ + 2 H₂O", "what": "Exchange of hydroxide, oxide or water for NO₃⁻, and a proton, to give Hf(IV) with 1 × nitrate, at a net charge of +2", "ligand": {"name": "nitrate", "as_a_neutral_molecule": "HNO₃", "SMILES_without_its_movable_protons,_and_with_its_donors_numbered": "[O-:1][N+]([O-:2])=[O:3]"}, "about": "An equilibrium in water at 25 °C and infinite dilution, of the sort that decides what wet etches, cleans and polishes dissolve and keep in solution. A complex here has one central atom, and is given in its lowest form found, with whatever number of bound waters that has. Ions and ligands are crossed to fill series, so many of these species would really precipitate, polymerise or react further, or form too slowly to be seen, and none of that is considered.", "series": ["Exchange of hydroxide, oxide or water for NO₃⁻, and a proton, to give M(IV) with 1 × nitrate, at a net charge of +2", "Exchange of hydroxide, oxide or water for L, with a charge of −1, and a proton, to give Hf(IV) with 1 × L, at a net charge of +2", "Exchange of hydroxide, oxide or water for NO₃⁻, and a proton, to give Hf(IV) with n × nitrate, at a net charge of +2", "Exchange of hydroxide, oxide or water for NO₃⁻, and a proton, to give Hf(IV) with 1 × nitrate, at a net charge of q"], "method": {"solvent": "There are two models of the water, both inside a continuum. The fuller one gives each solute 12 explicit outer waters, beyond any that are bound to its centre. The other has no outer waters. The continuum has no hydrogen bonds, and hydrates small or highly charged ions too weakly, so without outer waters a reaction that neutralises charge is often too favourable by many powers of ten.", "structures": "The learned potential OrbMol-v2, with a cheap continuum and corrections from DFT, searched the number of bound waters, the donors, the protons' places, the shape and the conformation. The lowest forms were then relaxed in B3LYP-D4 by PySCF, in C-PCM water with SMD's radii, with def2-SVP on H to F, def2-TZVP on heavier atoms (less the main groups' f functions), and diffuse functions on N, chalcogens and halogens. They were ranked by their free energy in ωB97M-V, the main method, less 8 kJ/mol for each bound water, which is our estimate of its gain from outer waters. The lowest was given outer waters, as were any close second and any likely form with one or two more bound waters, which may last only among outer ones. The lowest of those was then taken, by that method and the potential's vibrations, or by DFT's own where those were in doubt. It's used in every method. The model with no outer waters uses the form from which that cluster was begun, which needn't be its own lowest. Except under its clusters, a species is described below as it is with no outer waters.", "outer_waters": "The learned potential searched about 250 arrangements of the outer waters on that form, and B3LYP-D4 relaxed the whole of the likeliest cluster in which the solute keeps its protons and ligands. Its vibrations are from one-sided differences of DFT's forces, less the potential's estimate of their anharmonic error. A solute X has the chemical potential of X(H₂O)₁₂, less that of (H₂O)₁₂ at a twelfth of the liquid's concentration. One minimum so stands for the liquid's many arrangements. Bound waters may come off as it relaxes, which leaves more than 12 outer ones, and those further ones are subtracted at water's own chemical potential. The solute's conformation isn't searched again among the waters, so it may keep an inner hydrogen bond that they would really open. A free ligand, or an ion with only water's ligands, usually has the mean of two or three independent searches. Any CCSD(T) value with outer waters is ωB97M-V's, plus what CCSD(T) changes in the reaction without them, in which each proton is for this counted as H₃O⁺ less H₂O. There is none if a species has another form among the waters.", "free_energies": "All methods share the terms for nuclear motion: a rigid rotor with B3LYP-D4's unscaled harmonic vibrations, from differences of its forces, with Grimme's free-rotor entropy for modes under about 100 cm⁻¹. Small imaginary wavenumbers, which waters' nearly free turns often give, count as real. The terms include the spin's multiplicity and the symmetry number, which for a complex and its clusters is that of its donors on the nearest ideal polyhedron, halved if it's chiral and its ligand isn't. A linear complex has the whole molecule's, if that is larger. Other forms, conformers and orbital degeneracy aren't counted. Solutes are at 1 mol/L, and water is the pure liquid.", "stand_ins": "So it searched again, with a closed-shell element standing in for the centre, for the outer waters of [Hf(OH)₂(H₂O)₆]²⁺, and for the outer waters of [Hf(NO₃)(OH)(H₂O)₅]²⁺. DFT relaxed both results with the real element, and the second was taken if it was clearly lower or a new form.", "energies": "Final energies are single points by PySCF, in the def2-TZVPD basis with density fitting, in SMD's continuum of water at 25 °C, with SMD18's radii for Br and I and at least 2 Å for each metal. Elements past Kr have def2's scalar-relativistic core potentials, and there is no other relativity, no spin–orbit coupling and no counterpoise correction. The second continuum is C-PCM, with 1.2 times the van der Waals radii (1.32 Å for H, and at least 2.4 Å for metals) and no surface tensions. The values in a vacuum are on the same structures. There most ions with two or more negative charges don't bind their last electrons, which only the basis holds in. CCSD(T) is a composite estimate of its basis limit in a vacuum, with ωB97M-V's solvation energy added: Hartree–Fock in quadruple zeta, MP2's correlation extrapolated from triple and quadruple zeta (both by PySCF), and Psi4's DLPNO-CCSD(T) less its local MP2 in triple zeta, with its normal cut-offs, but for a tight one on pairs and looser ones on triples. The bases are jun-cc-pV(n+d)Z for H, B to F and Al to Cl, cc-pwCVnZ for the d block, and aug-cc-pwCVnZ less its highest diffuse shell for the heavier p block, with core potentials from Cu on. The d block's outer cores and the heavier p block's d shells are correlated, and other cores are frozen. On 14 small reactions of ours, the local approximation was 0.014 eV (0.6% of their mean size) from canonical CCSD(T) on average, and at most 0.04 eV (3%), and bound every complex a little too weakly.", "water": "With outer waters, a water molecule's chemical potential is the step from (H₂O)₁₂ to (H₂O)₁₃, by the means of about 16 searches of each. Without them, it's that of one molecule in the continuum, at 55.34 mol/L.", "protons": "With outer waters, the proton's chemical potential is calculated, as the step from (H₂O)₁₂ to H⁺(H₂O)₁₂. Without them it isn't calculated: its hydration free energy is −1112.5 kJ/mol, which Tissandier and colleagues derived from measurements (as given by Kelly, Cramer and Truhlar, J. Phys. Chem. B 111, 408).", "properties": "Charges, spins and Wiberg's bond orders are of ωB97M-V's orbitals in SMD, in intrinsic atomic orbitals that are built on the free atoms' Hartree–Fock orbitals. The frontier levels are that calculation's too, where the lowest empty one is often a diffuse state, and the dipole is about the centre of mass.", "tests": "Of 464 species that were searched again with twice the starts, 13 came out over 14 kJ/mol lower with outer waters, which is 2.5 powers of ten in a constant, and 13 as much higher. The largest fall was 25 kJ/mol. Of 925 searches of outer waters on ions that had several, 1 ended over 25 kJ/mol above their middle one, or the lower of two. Such a stray is left out, but wouldn't be noticed in a complex with a ligand, which nearly always has only one. In 189 reactions with no outer waters, ωB97M-V/def2-QZVPPD was 2.9 kJ/mol from the main method on average (4.2% of their free energies' mean size). In 189 reactions with no outer waters, ωB97M-V by Psi4 was 0.9 kJ/mol from the main method on average (1.3% of their free energies' mean size).", "runs": "The runs below include those on rival forms, whose warnings needn't apply to the forms that are used."}, "results": [{"model": "with 12 outer waters", "equation": "[Hf(OH)₂(H₂O)₆]²⁺ + NO₃⁻ + H⁺ ⇌ [Hf(NO₃)(OH)(H₂O)₅]²⁺ + 2 H₂O", "known_error": "We found too few measured constants of this sort to check it. As a rough guide, this is the check of our binding constants. Against 553 binding constants that were measured, or follow from measured constants, ωB97M-V's values with 12 outer waters were 2.5 powers of ten off on average (50% of their mean size), with a mean error of +1.8.", "scatter": "Independent searches of one solute's outer waters scatter by about 6 kJ/mol, which here is a standard deviation of about 1.4 in the value.", "log₁₀ K of exchange": {"ωB97M-V": 3.8, "PBE0-D3(BJ)": 3.8, "r²SCAN-D4": 3.0, "CCSD(T)": 5.9}, "agreement": "The 4 methods agree in sign, and span 2.9, or 76% of ωB97M-V's value. They share the structures and the model of the water, whose errors aren't in that spread."}, {"model": "with no outer waters", "equation": "[Hf(OH)₂(H₂O)₆]²⁺ + NO₃⁻ + H⁺ ⇌ [Hf(NO₃)(OH)(H₂O)₅]²⁺ + 2 H₂O", "known_error": "We found too few measured constants of this sort to check it. As a rough guide, this is the check of our binding constants. Against 553 binding constants that were measured, or follow from measured constants, ωB97M-V's values with no outer waters were 9.3 powers of ten off on average (185% of their mean size), with a mean error of +9.3.", "log₁₀ K of exchange": {"ωB97M-V": 1.2, "PBE0-D3(BJ)": 3.8, "r²SCAN-D4": 2.8, "LC-ωPBE-D3(BJ)": 4.1, "CCSD(T)": 5.0}, "agreement": "The 5 methods agree in sign, and span 3.8, or 317% of ωB97M-V's value. They share the structures and the model of the water, whose errors aren't in that spread.", "in_another_continuum": {"ωB97M-V in C-PCM": -0.4}}], "free_energy's_parts_kJ_per_mol": {"ωB97M-V energy in a vacuum": -1295.5, "ωB97M-V SMD solvation": 149.1, "the protons' cited hydration": 1112.5, "B3LYP-D4 nuclear motion, with spin and symmetry": 27.2, "total with no outer waters": -6.7, "ωB97M-V change to the model with outer waters": -14.8, "total with 12 outer waters": -21.4}, "species": [{"species": "[Hf(OH)₂(H₂O)₆]²⁺", "spin": "singlet", "coordination_number": 8, "shape": "dodecahedral", "bonds_to_the_centre": [{"donor": "OH", "B3LYP-D4_lengths_Å": [2.014, 2.015], "ωB97M-V_bond_orders": [0.83, 0.83]}, {"donor": "H₂O", "B3LYP-D4_lengths_Å": [2.299, 2.301, 2.313, 2.314, 2.368, 2.37], "ωB97M-V_bond_orders": [0.34, 0.34, 0.34, 0.34, 0.3, 0.3]}], "ωB97M-V_charges_e": {"Hf": 1.75, "H₂O, on average": 0.2, "OH, on average": -0.47}, "most_positive_proton": {"on": "O", "ωB97M-V_charge_e": 0.444, "B3LYP-D4_bond_length_Å": 0.971}, "ωB97M-V_levels_eV": {"highest filled": -10.858, "lowest empty": 0.367}, "ωB97M-V_dipole_D": 13.22, "ωB97M-V_SMD_solvation_energy_kJ_per_mol": -984.5, "CCSD_T1_diagnostic": 0.013, "B3LYP-D4_zero_point_energy_kJ_per_mol": 460.3, "symmetry_number": 1.0, "searched": {"relaxations by the learned potential": 264, "constitutions ranked by DFT": 10, "forms that DFT began to relax": 6}, "other_forms": [{"form": "[Hf(OH)₂(H₂O)₅]²⁺", "spin": "singlet", "shape": "pentagonal bipyramidal", "donors": {"H₂O": 5, "OH": 2}, "free_energy_above_it_with_no_outer_waters_kJ_per_mol": {"ωB97M-V": -10.1, "PBE0-D3(BJ)": -17.0, "r²SCAN-D4": -9.5, "LC-ωPBE-D3(BJ)": -16.7}}, {"form": "[Hf(OH)₂(H₂O)₄]²⁺", "spin": "singlet", "shape": "octahedral", "donors": {"OH": 2, "H₂O": 4}, "free_energy_above_it_with_no_outer_waters_kJ_per_mol": {"ωB97M-V": -8.2, "PBE0-D3(BJ)": -18.9, "r²SCAN-D4": -3.6, "LC-ωPBE-D3(BJ)": -21.2}}], "forms_compared_with_outer_waters": {"about": "Each is from its own search, and as DFT left it. Their free energies are by ωB97M-V and the learned potential's vibrations, and are unsure by about 10 kJ/mol. ", "forms": [{"form": "[Hf(OH)₂(H₂O)₆]²⁺", "spin": "singlet", "shape": "dodecahedral", "donors": {"H₂O": 6, "OH": 2}, "free_energy_kJ_per_mol": 0}, {"form": "[Hf(OH)₂(H₂O)₅]²⁺", "spin": "singlet", "shape": "capped trigonal prismatic", "donors": {"H₂O": 5, "OH": 2}, "free_energy_kJ_per_mol": 2}]}, "its_clusters_with_outer_waters": [{"hydrogen_bonds_given_to_the_outer_waters": 8, "hydrogen_bonds_taken_from_them": 2, "ωB97M-V_charge_on_them_e": 0.48, "B3LYP-D4_bonds_to_the_centre_Å": {"OH": [2.056, 2.064], "H₂O": [2.227, 2.276, 2.305, 2.316, 2.347, 2.364]}, "ωB97M-V_chemical_potential_less_that_with_no_outer_waters_kJ_per_mol": -42.9}, {"hydrogen_bonds_given_to_the_outer_waters": 10, "hydrogen_bonds_taken_from_them": 3, "ωB97M-V_charge_on_them_e": 0.54, "B3LYP-D4_bonds_to_the_centre_Å": {"OH": [2.065, 2.069], "H₂O": [2.242, 2.246, 2.3, 2.319, 2.34, 2.371]}, "ωB97M-V_chemical_potential_less_that_with_no_outer_waters_kJ_per_mol": -46.0}]}, {"species": "NO₃⁻", "spin": "singlet", "ωB97M-V_most_negative_donor's_charge_e": -0.6, "ωB97M-V_levels_eV": {"highest filled": -9.76, "lowest empty": 1.329}, "ωB97M-V_dipole_D": 0.0, "ωB97M-V_SMD_solvation_energy_kJ_per_mol": -255.6, "CCSD_T1_diagnostic": 0.0188, "B3LYP-D4_zero_point_energy_kJ_per_mol": 36.6, "symmetry_number": 6, "searched": {"relaxations by the learned potential": 132, "constitutions ranked by DFT": 1, "forms that DFT began to relax": 1}, "its_clusters_with_outer_waters": [{"hydrogen_bonds_given_to_the_outer_waters": 0, "hydrogen_bonds_taken_from_them": 5, "ωB97M-V_charge_on_them_e": -0.22, "ωB97M-V_chemical_potential_less_that_with_no_outer_waters_kJ_per_mol": 8.0}, {"hydrogen_bonds_given_to_the_outer_waters": 0, "hydrogen_bonds_taken_from_them": 5, "ωB97M-V_charge_on_them_e": -0.22, "ωB97M-V_chemical_potential_less_that_with_no_outer_waters_kJ_per_mol": 6.3}, {"hydrogen_bonds_given_to_the_outer_waters": 0, "hydrogen_bonds_taken_from_them": 6, "ωB97M-V_charge_on_them_e": -0.24, "ωB97M-V_chemical_potential_less_that_with_no_outer_waters_kJ_per_mol": 8.5}]}, {"species": "[Hf(NO₃)(OH)(H₂O)₅]²⁺", "spin": "singlet", "coordination_number": 8, "shape": "dodecahedral", "bonds_to_the_centre": [{"donor": "O of NO₃", "B3LYP-D4_lengths_Å": [2.272, 2.358], "ωB97M-V_bond_orders": [0.38, 0.31]}, {"donor": "OH", "B3LYP-D4_lengths_Å": [1.974], "ωB97M-V_bond_orders": [0.94]}, {"donor": "H₂O", "B3LYP-D4_lengths_Å": [2.217, 2.243, 2.248, 2.278, 2.309], "ωB97M-V_bond_orders": [0.41, 0.4, 0.39, 0.36, 0.33]}], "ωB97M-V_charges_e": {"Hf": 1.8, "NO₃": -0.55, "OH": -0.4, "H₂O, on average": 0.23}, "most_positive_proton": {"on": "O", "ωB97M-V_charge_e": 0.457, "B3LYP-D4_bond_length_Å": 0.972}, "ωB97M-V_levels_eV": {"highest filled": -11.487, "lowest empty": 0.107}, "ωB97M-V_dipole_D": 21.76, "ωB97M-V_SMD_solvation_energy_kJ_per_mol": -1029.4, "CCSD_T1_diagnostic": 0.0157, "B3LYP-D4_zero_point_energy_kJ_per_mol": 403.2, "symmetry_number": 0.5, "searched": {"relaxations by the learned potential": 352, "constitutions ranked by DFT": 30, "forms that DFT began to relax": 10}, "other_forms": [{"form": "[Hf(NO₃)(OH)(H₂O)₄]²⁺", "spin": "singlet", "shape": "pentagonal bipyramidal", "donors": {"O of NO₃": 2, "OH": 1, "H₂O": 4}, "free_energy_above_it_with_no_outer_waters_kJ_per_mol": {"ωB97M-V": -3.8, "PBE0-D3(BJ)": -9.5, "r²SCAN-D4": -2.2, "LC-ωPBE-D3(BJ)": -10.3}}, {"form": "[Hf(NO₃)(OH)(H₂O)₆]²⁺", "spin": "singlet", "shape": "tricapped trigonal prismatic", "donors": {"O of NO₃": 2, "OH": 1, "H₂O": 6}, "free_energy_above_it_with_no_outer_waters_kJ_per_mol": {"ωB97M-V": 12.5, "PBE0-D3(BJ)": 20.4, "r²SCAN-D4": 12.9, "LC-ωPBE-D3(BJ)": 19.4}}], "B3LYP-D4_harmonic_wavenumbers_cm⁻¹": "34 68 85 97 107 124 128 153 163 180 190 196 198 206 233 236 242 247 253 259 271 296 298 301 332 346 357 365 390 398 440 544 611 623 634 659 669 720 722 793 823 1084 1296 1570 1578 1583 1586 1590 1600 3725 3729 3731 3733 3738 3802 3804 3810 3816 3818 3830", "B3LYP-D4_atoms_Å": "Hf 0.000 0.000 0.000; O 0.407 -0.375 -2.292; N 1.154 0.641 -2.420; O 1.264 1.328 -1.341; O 1.713 0.941 -3.443; O 1.453 -1.323 0.184; O 1.331 0.967 1.525; O -1.927 0.395 -1.149; O -0.678 2.163 0.441; O -0.986 -1.985 -0.371; O -1.239 -0.278 1.818; H 2.358 -1.147 0.476; H 1.055 1.790 1.962; H 1.830 0.437 2.169; H -2.672 0.856 -0.728; H -2.300 -0.227 -1.794; H -1.507 2.278 0.937; H -0.725 2.775 -0.314; H -0.545 -2.771 -0.005; H -1.945 -2.117 -0.279; H -1.627 -1.139 2.048; H -1.019 0.180 2.647", "forms_compared_with_outer_waters": {"about": "Each is from its own search, and as DFT left it. Their free energies are by ωB97M-V and the learned potential's vibrations, and are unsure by about 10 kJ/mol. ", "forms": [{"form": "[Hf(NO₃)(OH)(H₂O)₅]²⁺", "spin": "singlet", "shape": "dodecahedral", "donors": {"O of NO₃": 2, "OH": 1, "H₂O": 5}, "free_energy_kJ_per_mol": 0}, {"form": "[Hf(NO₃)(OH)(H₂O)₆]²⁺", "spin": "singlet", "shape": "tricapped trigonal prismatic", "donors": {"O of NO₃": 2, "OH": 1, "H₂O": 6}, "free_energy_kJ_per_mol": 8}]}, "its_clusters_with_outer_waters": [{"hydrogen_bonds_given_to_the_outer_waters": 9, "hydrogen_bonds_taken_from_them": 2, "ωB97M-V_charge_on_them_e": 0.73, "B3LYP-D4_bonds_to_the_centre_Å": {"O of NO₃": [2.342, 2.367], "OH": [2.034], "H₂O": [2.146, 2.217, 2.224, 2.256, 2.295]}, "ωB97M-V_chemical_potential_less_that_with_no_outer_waters_kJ_per_mol": -62.6}], "the_first_cluster's_B3LYP-D4_atoms_Å": "Hf 0.000 0.000 0.000; O 1.338 0.305 -1.897; N 2.180 1.096 -1.362; O 1.931 1.361 -0.146; O 3.129 1.550 -1.959; O 1.334 -1.406 0.616; O 0.388 0.574 2.113; O -1.374 0.636 -1.725; O -0.658 2.134 0.324; O -0.461 -1.810 -1.195; O -1.794 -0.683 0.960; H 2.002 -1.114 1.253; H 0.086 1.443 2.492; H 0.263 -0.092 2.839; H -2.329 0.800 -1.451; H -1.408 0.118 -2.544; H -1.560 2.247 0.728; H -0.623 2.705 -0.488; H -0.174 -2.720 -0.906; H -1.283 -1.931 -1.746; H -2.562 -1.129 0.494; H -2.119 -0.348 1.841; O 0.194 -4.316 -0.453; H -0.487 -4.940 -0.748; H 0.070 -4.241 0.515; O -3.099 2.258 1.451; H -3.415 3.102 1.808; H -2.995 1.660 2.221; O -0.150 -3.152 2.161; H 0.408 -2.529 1.627; H -1.056 -2.927 1.893; O -2.687 -2.191 -2.627; H -3.084 -1.446 -3.139; H -2.726 -2.998 -3.195; O -3.862 -1.697 -0.282; H -4.413 -2.380 0.128; H -3.530 -2.059 -1.145; O -3.933 0.007 -3.739; H -4.014 0.570 -2.947; H -3.436 0.545 -4.374; O -0.462 3.358 -2.060; H -0.835 2.534 -2.425; H -1.098 4.050 -2.297; O -2.593 0.182 3.343; H -1.835 -0.230 3.818; H -3.385 -0.273 3.669; O -0.265 -1.144 4.079; H -0.199 -1.998 3.588; H 0.271 -1.243 4.881; O -0.335 2.821 3.402; H -0.581 3.530 2.787; H -1.155 2.625 3.884; O -2.766 -4.451 -4.178; H -1.881 -4.783 -4.399; H -3.205 -5.200 -3.745; O -3.877 1.011 -0.951; H -4.095 0.101 -0.654; H -3.741 1.518 -0.120"}], "run_times": ["a search by a learned potential (OrbMol-v2, with a cheap continuum), with single points by B3LYP-D4 in C-PCM water in PySCF, 3 runs (3 to 23 atoms): 18 to 233 s each on 8 vCPUs (AMD EPYC).", "relaxation of the likeliest forms by B3LYP-D4 in C-PCM water, in PySCF, 2 runs (23 to 25 atoms): 755 to 987 s each on 8 vCPUs (AMD EPYC, Intel Xeon).", "a search by a learned potential (OrbMol-v2, with a cheap continuum), with single points and forces by B3LYP-D4 in C-PCM water in PySCF, 3 runs (26 to 28 atoms): 287 to 624 s each on 8 vCPUs (AMD EPYC).", "relaxation of the likeliest forms by B3LYP-D4 in C-PCM water, in PySCF, 2 runs (3 to 4 atoms): 17 to 21 s each on 4 vCPUs (AMD EPYC).", "vibrations by B3LYP-D4 in C-PCM water, in PySCF, 2 runs (3 to 4 atoms): 5 to 14 s each on 4 vCPUs (AMD EPYC, Intel Xeon).", "def2-TZVPD single points in PySCF, in four functionals in SMD water, and in ωB97M-V also in C-PCM and a vacuum, 10 runs (3 to 25 atoms): 11 to 1,081 s each on 4 vCPUs (AMD EPYC, Intel Xeon).", "vibrations by B3LYP-D4 in C-PCM water, in PySCF, 6 runs (17 to 25 atoms): 295 to 923 s each on 16 vCPUs (AMD EPYC, Intel Xeon).", "a search of outer waters by a learned potential (OrbMol-v2, with a cheap continuum), 9 runs (40 to 61 atoms): 620 to 1,440 s each on 32 vCPUs (AMD EPYC, Intel Xeon).", "relaxation with outer waters by B3LYP-D4 in C-PCM water, in PySCF, 13 runs (40 to 59 atoms): 320 to 1,494 s each on 16 vCPUs (AMD EPYC, Intel Xeon).", "a search of outer waters by a learned potential (OrbMol-v2, with a cheap continuum), with a closed-shell stand-in for the centre, 6 runs (56 to 61 atoms): 943 to 1,984 s each on 32 vCPUs (AMD EPYC, Intel Xeon).", "def2-TZVPD single points in PySCF, in three functionals in SMD water, 2 runs (56 atoms): 1,453 to 1,495 s each on 16 vCPUs (AMD EPYC, Intel Xeon).", "def2-TZVPD single points in PySCF, in three functionals in SMD water, 4 runs (58 to 61 atoms): 732 to 1,282 s each on 32 vCPUs (AMD EPYC, Intel Xeon).", "vibrations with outer waters by B3LYP-D4 in C-PCM water, in PySCF, 12 runs (40 to 59 atoms): 1,091 to 2,174 s each on 32 vCPUs (AMD EPYC, Intel Xeon).", "def2-TZVPD single points in PySCF, in three functionals in SMD water, 3 runs (40 atoms): 1,095 to 1,129 s each on 8 vCPUs (Intel Xeon).", "relaxation of the likeliest forms by B3LYP-D4 in C-PCM water, in PySCF (28 atoms): 255 s on 16 vCPUs (Intel Xeon).", "def2-TZVPD single points in PySCF, in four functionals in SMD water, and in ωB97M-V also in C-PCM and a vacuum (28 atoms): 748 s on 8 vCPUs (AMD EPYC).", "relaxation with outer waters by B3LYP-D4 in C-PCM water, in PySCF, 2 runs (61 atoms): 917 to 1,667 s each on 32 vCPUs (AMD EPYC)."]}